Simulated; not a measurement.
{"formula": "LaNiCuP2", "space_group": "I-4m2", "property": "optical response and colour of a metal", "method": {"name": "r²SCAN", "program": "dft", "known_error": "In our tests on 21 metals, its reflectance near 633 nm missed the measured one by 4 percentage points in the median, but by 19 to 28 in copper, TiN and AuAl₂, and in an earlier test by 38 in VN."}, "notes": ["The spectrum is that of independent particles, without local fields or spin–orbit coupling. The free electrons' damping isn't calculated, but taken as 0.1 eV. The transitions between bands are smeared by 0.1 eV, and their lifetimes, which would smooth peaks and dips, are left out.", "A reflectance is a flat surface's at normal incidence, and the colour is that of its mirror reflection in daylight. They and ε are means over polarisations. The film is free-standing and has that mean ε, and the sunlight is AM1.5G. The sphere is far smaller than the wavelength, and a value for a range is a mean over photon energy. The dip is the lowest clear local minimum from 390 to 750 nm, and its place is only rough.", "r²SCAN puts the filled d bands of Cu too high, so any transitions from them begin too low, in a true metal by some tenths of an eV. r²SCAN misplaces the f levels of La, so the transitions from or to them are unreliable.", "The lowest plasmon is taken as the first energy at which ε₁ rises through zero with an ε₂ under 2, or under 5 if that zero is sharp. The strongest peak of energy loss can lie far higher. Over 8 eV ε₁ often grazes zero, so the plasmon can be many eV wide, and another zero could have counted. Its energy hasn't been tested against measurement."], "structure": {"cell": {"a": 3.904, "c": 10.819}, "sites": [["La", "2a", 0, 0, 0], ["Ni", "2c", 0, 0.5, 0.25], ["Cu", "2d", 0, 0.5, 0.75], ["P", "4e", 0, 0, 0.361]], "relaxed_in": "r²SCAN", "starting_structure": "a calculated one from the Alexandria database"}, "values": {"unscreened_plasma_energy_of_free_electrons_eV": 4.26, "least_unscreened_plasma_energy_over_polarisations_eV": 4.07, "polarisation_of_plasmon_and_onset": "none, as they are those of the mean ε", "lowest_plasmon_eV": 15.91, "interband_onset_eV": null, "reflectance_percent": {"450 nm": 43, "550 nm": 40, "633 nm": 45, "650 nm": 47}, "permittivity_at_633_nm": {"ε1": -0.01, "ε2": 10}, "dip_in_reflectance": {"wavelength_nm": 480, "reflectance_percent": 40}, "interband_ε2": {"0.5 eV": 44, "0.75 eV": 47, "1 eV": 28, "1.25 eV": 19, "1.5 eV": 14, "2 eV": 10, "3 eV": 12, "5 eV": 9.3}, "plasmonic_quality_−ε1/ε2_at_633_nm": 0.0, "colour_CIELAB": {"L*": 70, "a*": 4, "b*": -1, "C*": 4}, "sunlight_absorbed_by_an_opaque_piece_percent": 46, "daylight_through_a_10_nm_film_percent": 39, "width_of_hyperbolic_range_eV": 0.0, "absorption_of_a_small_sphere_in_water_um2_per_um3": {"400 to 700 nm": 19, "700 to 1350 nm": 7.5}, "mean_interband_ε2_from_800_to_2500_nm": 31}, "ground_state": {"method": "r²SCAN", "program": "dft", "energy_above_hull_meV_per_atom": 26, "magnetic_order": "none"}, "notes_on_the_results": {"notes": ["The free electrons' plasma energy is 4.26 eV (4.4 across c and 4.1 along c). The mean ε₁ first rises through zero at 1.96 eV, but with an ε₂ of 10 that is too damped to count as a plasmon. The lowest zero that is sharp, or has little loss, is the plasmon at 15.91 eV.", "Up to 8 eV, the mean ε₂ of the transitions between bands has local peaks of 14 at 2.8 eV and 8.6 at 7.0 eV. It is already over 1 at 0.3 eV, the lowest energy that is looked at, so no onset is given. A clear window, in which it stays under 1 just above the plasmon, is looked for only where the plasmon lies under 5 eV.", "At 633 nm, by axis, ε is 2.3 + 11i across c and −4.5 + 8.7i along c. Depending on the polarisation, it reflects 41% across c and 54% along c, a contrast of 13 points.", "The absorption of a small sphere of it in water has no strong, clear peak between 0.5 and 5 eV, but rises to 46 μm² per μm³ by 5 eV. The sphere's plasmon needs ε₁ near −3.5 and a small ε₂.", "From 5.86 eV to 6.98 eV, ε₁ is negative for one polarisation and positive for another, and that is the widest of several such stretches. But to count as hyperbolic it has to be larger in size than ε₂ in both, and no such range is 0.05 eV wide. Within that stretch it comes nearest at 6.28 eV, where ε is 1.8 + 6.7i across c and −2.0 + 7.2i along c."]}, "run_times": {"this_property": ["r²SCAN single point with independent-particle optics (5 atoms, 800 k-points, 400-point k-mesh for the optics, 73 bands, k·p interpolation between the k-points): 54 s on 4 vCPUs (AMD EPYC)."]}}